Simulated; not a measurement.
{"film": "amorphous In–Ga–Zn oxide (In:Ga:Zn = 1:4:1)", "defect": "one added H", "method": "Plane-wave PAW DFT in VASP 6.6.1, with the potentials In_d, Ga_d_GW, Zn, O and H, at 450 eV, in a periodic amorphous cell of about 72 metal atoms, made self-consistent at the one k-point (¼, ¼, ¼). Each run begins with a rough one in PBEsol, which in a charged cell gives a BRMIX warning, as it starts from neutral atoms. Every run is a single point at a structure that r²SCAN relaxed in our DFT code, in a cell that a learned potential had quenched. A defect's structure is a minimum from a search about one site. It needn't be the lowest there, nor its charge the stable one. The cell has one defect for about 100 O, and a uniform background cancels any charge. Its O are matched to the perfect film's by the least movement, which also names any vacant site, and a distance from the defect is from the nearest of that site and its H. r²SCAN and LAK are meta-GGAs, and HSE06 is a screened hybrid. A quadrupole coupling, as NMR sees it, is C_Q = eQV_zz/h, where V_zz is the largest principal value in size of the electric field gradient at the nucleus, with the atoms at rest and no spin. η is that tensor's asymmetry, from 0 to 1, and near 1 the sign of C_Q means little. Q is 2.85783 for ²H, −25.58 for ¹⁷O, 772 for ¹¹⁵In, 107 for ⁷¹Ga and 122 for ⁶⁷Zn, in mb (Pyykkö, Mol. Phys. 116, 1328, 2018), the last good to 8%. The cores are frozen, so their polarisation is left out. The atoms described are any H, any hydroxyl's O, the nearest metal to any H on metal and, where electrons are trapped, the nearby metal or pair of metals whose spheres gain most s electrons in r²SCAN. Beside an H, those must also match the metals that hold the electrons in our DFT code. If that leaves no O or no metal, the most changed one is added, which is that within 4 Å whose 1s level the defect moves most, up or down. In, Ga and Zn count as bonded to O within 2.65, 2.35 and 2.5 Å, and to H within 2.45, 2.2 and 2.25, and H to O within 1.3.", "film's_making": "The film is modelled by 8 cubic, periodic and stoichiometric cells of 174 atoms, with no surface and no hydrogen of their own. A learned potential cooled each from a melt, at 10 K/ps from 1,900 to 700 K, at no pressure. r²SCAN relaxed the cells to zero pressure, though a cube keeps a shear stress of about 1 GPa, and aged them: it put a vacancy (neutral, and +2) or a proton at each O, or a hydride beside each metal atom, relaxed, undid that and relaxed again, and kept any form that was over 0.04 eV lower with no O–O or metal–metal bond. A wider search can still find lower ones. A sputtered or ALD film isn't made so, and its structure may differ.", "known_errors": "Against PySCF's r²SCAN with all electrons in 11 small molecules, the gradients at In, Ga and Zn were on average 10 to 12% too small with the usual potentials, and 2 to 4% with semicore ones, which free the next s and p shells. With either they were about 4% too small at O, and 3% too large at H. In four cells of amorphous InGaZnO₄, semicore potentials raised In's by 10%, Ga's by 9% and Zn's by 4%. No value here is corrected for that. In five defects' cells with the usual potentials, a cutoff of 600 eV or four k-points moved an element's in r²SCAN by under 1% on average. No larger cell was tried, and no second code has repeated a film.", "lab_check": "Against seven measured couplings of Zn, Ga and O in crystalline oxides and hydroxides, r²SCAN's median miss was 20%, which misses our bar of 15%, LAK's 20% and HSE06's 18%. r²SCAN's were 20 to 26% too small at three Ga, 43% at the one Zn, and up to 17% too large at three O. With semicore potentials, which we tried afterwards, its median miss was 18%. We found none at In or H, or in a film.", "series": "Quadrupole couplings: added H atoms in amorphous In–Ga–Zn oxide (In:Ga:Zn = 1:4:1)", "cell": {"name": "cell 7, site 161", "atoms_with_no_defect": "In12 Ga48 Zn12 O102", "side_Å": 12.89, "film's_density_g/cm³": 5.53}, "charge": "+1", "hydrogen_is": "a hydroxyl", "atoms_within_4_Å_of_the_defect_or_described_below,_by_their_numbers_in_this_cell,_xyz_in_Å": "H 174: 0.00 0.00 0.00; O 124: 0.93 -0.39 -0.02; O 113: -1.52 0.10 0.42; Ga 57: 0.18 -1.50 1.79; Zn 66: 1.97 0.80 1.12; Zn 62: 1.50 -0.48 -1.83; O 143: 0.71 0.10 2.45; Ga 33: -2.36 -1.32 -0.35; O 136: -0.47 -2.65 0.50; O 141: 0.38 0.91 -2.69; O 122: 0.29 2.86 -0.29; Ga 28: -2.54 1.61 0.26; Ga 16: -0.44 2.42 -1.90; O 102: -1.64 -2.25 -1.76; O 167: -2.27 2.07 -1.57; O 161: 0.81 -2.12 -2.61; Zn 71: -0.80 -1.13 -3.27; Ga 35: 0.03 -3.41 -1.27; O 118: 1.83 -2.45 2.22; O 149: 3.69 -0.25 0.79; O 79: 2.55 2.56 1.26; O 117: -2.17 2.95 1.42; O 101: 3.27 0.11 -2.24; O 78: -3.64 -0.44 -1.57", "nuclei": [{"nucleus": "²H of atom 174", "is": "a hydroxyl's H", "neighbours_(and_how_many_O_each_metal_has)": "nearest O at 1.005 and 1.58 Å; its O has Zn at 1.90 Å (4 O), Zn at 1.95 Å (4 O), Ga at 2.26 Å (5 O)", "C_Q_MHz": {"r²SCAN": 0.178, "LAK": 0.175, "HSE06": 0.178}, "η": {"r²SCAN": 0.05, "LAK": 0.06, "HSE06": 0.05}}, {"nucleus": "¹⁷O of atom 124", "is": "a hydroxyl's O", "neighbours_(and_how_many_O_each_metal_has)": "Zn at 1.90 Å (4 O), Zn at 1.95 Å (4 O), Ga at 2.26 Å (5 O); H at 1.005 Å", "from_the_defect_Å": 1.01, "in_the_perfect_film": "Zn at 1.88 Å (4 O), Ga at 1.89 Å (5 O), Zn at 1.99 Å (4 O), Ga at 2.15 Å (5 O)", "moved_from_there_Å": 0.85, "in_the_perfect_film_in_r²SCAN": {"C_Q_MHz": -1.56, "η": 0.67}, "C_Q_MHz": {"r²SCAN": -4.08, "LAK": -4.37, "HSE06": -4.13}, "η": {"r²SCAN": 0.54, "LAK": 0.44, "HSE06": 0.56}}, {"nucleus": "⁷¹Ga of atom 57", "is": "the most changed metal within 4 Å", "neighbours": "O at 1.82, 1.84, 1.96, 2.07 and 2.26 Å; nearest metal Zn at 2.97 Å", "from_the_defect_Å": 2.34, "in_the_perfect_film": "O at 1.83, 1.87, 1.89, 2.06 and 2.18 Å; nearest metal Zn at 2.79 Å", "moved_from_there_Å": 0.6, "in_the_perfect_film_in_r²SCAN": {"C_Q_MHz": -31.9, "η": 0.44}, "C_Q_MHz": {"r²SCAN": -38.1, "LAK": -38.5, "HSE06": -39.6}, "η": {"r²SCAN": 0.09, "LAK": 0.09, "HSE06": 0.09}}], "other_atoms_within_4_Å": {"columns": "the atom (and its neighbours), its distance from the defect in Å, C_Q in MHz in the perfect film in r²SCAN, the same here in r²SCAN, LAK and HSE06, and η here in r²SCAN", "rows": ["O 113 (Ga2, was Ga3) 1.58 5.09 4.01 -3.76 4.23 0.99", "Zn 66 (4 O) 2.40 40.1 -28.3 -28.5 -29.5 0.94", "Zn 62 (4 O) 2.41 14.8 14.1 14.3 14.4 0.52", "O 143 (InGaZn) 2.55 5.73 5.51 5.11 5.72 0.73", "Ga 33 (4 O, was 5 O) 2.73 21.5 26.4 26.9 27.3 0.46", "O 136 (Ga2Zn, was Ga3Zn) 2.74 -3.04 -4.22 -4.06 -4.39 0.56", "O 141 (Ga2Zn2) 2.87 4.45 4.32 4.10 4.48 0.61", "O 122 (InGa2) 2.89 4.51 -4.49 -4.24 -4.67 0.99", "Ga 28 (4 O) 3.02 -17.0 -19.3 -19.3 -19.9 0.53", "Ga 16 (4 O) 3.11 12.2 -12.4 -12.4 -13.0 0.88", "O 102 (Ga3Zn) 3.29 -2.31 -2.59 -2.45 -2.73 0.55", "O 167 (Ga3) 3.45 5.74 5.57 5.25 5.74 0.22", "O 161 (InGaZn2) 3.46 2.22 2.01 1.90 2.16 0.85", "Zn 71 (5 O) 3.55 -29.1 -27.0 -27.4 -27.9 0.91", "Ga 35 (6 O) 3.63 -9.3 8.2 8.4 8.6 0.83", "O 118 (Ga3) 3.78 5.36 6.15 5.81 6.32 0.44", "O 149 (Ga2Zn2) 3.78 3.08 2.99 2.94 3.08 0.77", "O 79 (Ga2Zn) 3.83 4.25 4.25 3.86 4.47 0.16", "O 117 (InGa2) 3.93 5.02 4.83 4.49 5.01 0.60", "O 101 (Ga2Zn) 3.97 3.49 3.54 3.26 3.65 0.91", "O 78 (InGa2) 3.99 5.51 5.59 5.22 5.76 0.45"]}, "run_times": ["r²SCAN ground state, with core levels and field gradients, in VASP, 2 runs (174 to 175 atoms): 881 to 944 s each on 16 vCPUs (AMD EPYC).", "LAK ground state, with core levels and field gradients, in VASP (175 atoms): 716 s on 16 vCPUs (Intel Xeon).", "HSE06 ground state, with core levels and field gradients, in VASP (175 atoms): 3,250 s on 16 vCPUs (Intel Xeon)."]}